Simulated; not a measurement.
{"formula": "RbAu(IO3)4", "space_group": "C2", "property": "large polarons", "method": {"name": "r²SCAN, by Fröhlich's model and Feynman's solution of it, from the band masses, the Born charges and the vibrations at Γ", "program": "dft", "known_error": "In our tests on six simple semiconductors and halides, the electrons' coupling lay within 20% of the value that follows from measurements in five (listed by Devreese, arXiv:cond-mat/0004497) and was half of it in CuCl (whose measured phonon we took from memory), and holes, edges of d or f bands and compounds of Pb, Bi or Po weren't tested."}, "notes": ["Spin–orbit coupling is left out. Where an edge is made of the levels of Au or I, other than s levels, it can change that carrier's mass severalfold, and the other values change with the mass.", "Masses are in electron masses, at the polar phonons' energy from each band edge, and α is the Fröhlich coupling. The model leaves out short-range forces, which can trap a carrier whatever its α.", "Here k is in the reciprocal vectors of the cell that is given.", "The remaining notes are on the crystal's structure and ground state.", "In our tests on compounds of Rh, Ir, Pd, Pt or Au with oxygen or a halogen, the gap in r²SCAN was typically 30 to 50% narrower than HSE06's, which may itself be too wide."], "structure": {"cell": {"a": 13.637, "b": 5.549, "c": 8.395, "beta": 108.8}, "sites": [["Rb", "2a", 0, 0.0008, 0], ["Au", "2b", 0, 0.1697, 0.5], ["I", "4c", 0.1544, 0.4753, 0.3453], ["I", "4c", 0.1782, 0.4261, 0.833], ["O", "4c", 0.0297, 0.5481, 0.1996], ["O", "4c", 0.1007, 0.1513, 0.7307], ["O", "4c", 0.1185, 0.1665, 0.409], ["O", "4c", 0.15, 0.6371, 0.5292], ["O", "4c", 0.199, 0.3009, 0.04], ["O", "4c", 0.2025, 0.8355, 0.1973]], "relaxed_in": "r²SCAN", "starting_structure": "a measured one from the Crystallography Open Database"}, "values": {"electron_frohlich_coupling": 8.02, "electron_polaron_binding_meV": null, "electron_polaron_mass_m_e": null, "hole_frohlich_coupling": 7.04, "hole_polaron_binding_meV": null, "hole_polaron_mass_m_e": null, "mean_longitudinal_polar_phonon_meV": 38}, "ground_state": {"method": "r²SCAN", "program": "dft", "energy_above_hull_meV_per_atom": 0, "magnetic_order": "none"}, "notes_on_the_results": {"notes": ["ε∞ is 3.93 and ε₀ is 8.41, and 1/ε∞ − 1/ε₀, as a mean over directions, is 0.135. The longitudinal polar modes that screen most lie between 10 and 101 meV. One mean stands for them only roughly.", "Electrons, at the zone-boundary point k = (1, 0, −0.5): the conductivity mass is 5.2, and α uses ⟨√m⟩² = 7.6. Summed over the polar modes, α is 8.02, and with a mean phonon of 37 meV the length √(ħ/2mω) is 3.7 Å. The polaron is bound by 358 meV, and its mass is 440. With the band's anisotropy, the coupling adds to the polaron's mass, to first order, as α = 12.99 would in a round band. By direction and band, the masses run from about 1.6 to 46 or more, so one mass stands for them only roughly. The polaron's binding and mass count as no value, since so strongly coupled a carrier may well trap itself and hop, which a large polaron's model doesn't describe. Many carriers would lie further from the edge than the band was followed, so the conductivity mass and the polaron's mass are rough.", "Holes, at a point near k = (0, 0.2, 0.5): the conductivity mass is 8.1, and α uses ⟨√m⟩² = 6.1. Summed over the polar modes, α is 7.04, and with a mean phonon of 37 meV the length √(ħ/2mω) is 4.1 Å. The polaron is bound by 303 meV, and its mass is 170. With the band's anisotropy, the coupling adds to the polaron's mass, to first order, as α = 8.28 would in a round band. By direction and band, the masses run from about 3.5 to 25 or more, so one mass stands for them only roughly. The polaron's binding and mass count as no value, since so strongly coupled a carrier may well trap itself and hop, which a large polaron's model doesn't describe. Many carriers would lie further from the edge than the band was followed, so the conductivity mass and the polaron's mass are rough.", "Each band within 0.12 eV of an edge is calculated out to 0.4 Å⁻¹ from it, and interpolated smoothly between the calculated directions. The conductivity mass is from the carriers' mean squared speed in those bands, by Boltzmann's weights. Their kT is set to two fifths of the phonons' energy, so that a parabolic band's current would be carried at that energy.", "For the coupling and the range of masses, a band is taken as a parabola in each direction, which understates α and the polaron's mass where it flattens further out. Where it doesn't reach the phonons' energy, the parabola is fitted where it comes nearest to that, and is rough. In the coupling, a split-off band counts by its Boltzmann factor at 300 K, or is left out if it's over 0.04 eV away and flat in some direction. A polaron's mass is the conductivity mass times the factor that Feynman's whole solution gives for the ellipsoid that best fits its band."]}, "run_times": {"this_property": ["r²SCAN DFPT Γ-point phonons, permittivity and Born charges with their ground state (18 atoms, 50 k-points, further k-points of its own for the field's response): 60 s on 16 vCPUs (AMD EPYC).", "r²SCAN single point with band energies, 2 runs (18 atoms, 36 k-points): 21 s (bands at 105 k-points) and 27 s (bands at 196 k-points) on 16 vCPUs (AMD EPYC).", "Together these used 29 vCPU-minutes."]}}